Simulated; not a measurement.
{"formula": "Sr2AlZrS5", "space_group": "Cmc2_1", "property": "Bader charges", "method": {"name": "r²SCAN, with Bader's analysis of the density", "program": "our DFT code", "known_error": "In our tests on over 100 crystals, our DFT code's and VASP's mean charges of an element differed by 0.01 e in the median, and by about 0.3 e at most, in perchlorates, where our DFT code's match a calculation with all the electrons."}, "notes": ["Sites are numbered by element in the order of the structure's list, and are given only where an element's atoms differ by 0.05 e or more.", "A Bader charge is not an oxidation state: in a salt it's usually smaller, and in an alloy it also counts how the atoms share the space.", "Our own script averages the atoms' charges, and gives any maximum of the density on a bond between two like atoms of a non-metal or metalloid to those atoms.", "Electrons between the atoms, as in an electride, count as an atom's unless the density has a maximum there."], "caution": "The crystal's structure or ground state is in some doubt; see the notes after the results.", "values": {"mean_charges_e": {"Sr": 1.54, "Al": 2.34, "Zr": 1.95, "S": -1.47}, "charges_of_unlike_sites_e": {"S1": -1.55, "S2": -1.38, "S3": -1.52, "S4": -1.38, "S5": -1.53}, "mean_basin_volumes_Å3": {"Sr": 18.4, "Al": 5.2, "Zr": 14.0, "S": 30.0}}, "structure": {"cell": {"a": 3.826, "b": 17.259, "c": 12.468}, "sites": [["Sr", "4a", 0, 0.1181, 0], ["Sr", "4a", 0, 0.1332, 0.3639], ["Al", "4a", 0, 0.4417, 0.2536], ["Zr", "4a", 0, 0.2079, 0.6559], ["S", "4a", 0, 0.0467, 0.6521], ["S", "4a", 0, 0.2937, 0.0162], ["S", "4a", 0, 0.3143, 0.3062], ["S", "4a", 0, 0.352, 0.6779], ["S", "4a", 0, 0.4981, 0.9081]], "relaxed_in": "r²SCAN", "starting_structure": "a calculated one from the Alexandria database"}, "ground_state": {"method": "r²SCAN", "program": "our DFT code", "energy_above_hull_meV_per_atom": 65, "magnetic_order": "ferromagnetic", "kind_of_order_is_decided_in_this_method": false}, "notes_on_the_results": {"notes": ["The remaining notes are on the crystal's structure and ground state.", "The magnetic order is undecided, since the lowest states are too close to rank with confidence. DFT often gives a metal weak moments that the real one lacks, so this one's may not be real."]}, "run_times": {"this_property": ["Our DFT code, r²SCAN single point with Bader charges (18 atoms, 320 k-points, spin-polarised): 2.3 min on 16 vCPUs (Intel Xeon)."]}}